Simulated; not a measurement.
{"formula": "KAm(NH2)4", "space_group": "C2/c", "property": "orbital make-up of the electronic states", "method": {"name": "r²SCAN, with Löwdin's projections of the states", "program": "our DFT code", "known_error": "In our tests on 61 crystals, our DFT code and VASP agreed within 0.05 eV on a centre and 1 point on a share nine times in ten, but another choice of orbitals often changes a share by 10 to 60% of itself, and typically moves a centre by 0.1 eV, or by 0.3 for an early metal's d and 0.7 for a metal's p."}, "notes": ["Our DFT code projects the states on free atoms' orbitals, made orthogonal by Löwdin's method, and our own script averages over energy, so counts and shares are approximate.", "A shell's centre is the mean energy of the middle 80% of its filled states, over all its element's atoms, and its marks are the means around their 10% and 90% points. Its count includes its share of the bonds, so a formally empty shell has one too.", "What a shell has below the lowest energy that is counted, as in the 2s bands of N, O and F, is left out, so its count can be short.", "Energies are from the valence-band top, and states are counted down to −12 eV, or −17 for K 3p. A shell may have gaps between its marks, so its centre is a mean and needn't be a level. Weight in a distant band can pull a mark far out, and the centre too.", "In reality the 5f states of Am are much changed by spin–orbit coupling and by correlation, which are left out, so their figures are only a rough guide.", "The shares of the highest filled and the lowest empty state are means over any states that are degenerate with them. Those within 0.3 eV can differ, since a flatter band nearby can outweigh that state.", "The rest of the states lies in shells that aren't named, such as most elements' outer s, or in no orbital, as between the atoms. Most metals' empty p shells aren't projected on, so their neighbours' counts and shares take in part of that weight.", "The d shell of Am is wide enough to take in part of the neighbours' states, so its weight in the filled states can be too high.", "The remaining notes are on the crystal's structure and ground state.", "Nearly all the compounds of Am from which the hull is built are copies of like elements' compounds, so a missing competing phase is likelier than usual.", "A partly filled 5f shell has several states in r²SCAN, and a calculation can end in one that is up to 0.1 eV per atom above the lowest, with another gap and another ranking of the magnetic orders. In our tests against measurement, r²SCAN bound trivalent americium too weakly, by about 0.8 eV for each Am atom, and tetravalent by 0.4. So it can make americium divalent where it really isn't.", "The ground state's moments on americium are the spins alone, without the orbital moments that spin–orbit coupling brings. In trivalent americium, the usual kind, the orbital moment cancels the spin, so americium may really have no moment.", "r²SCAN puts the filled 5f levels of americium too high and the empty ones too low, so the real gap may be much wider than r²SCAN's.", "The ground state's two gaps alone don't show whether spin–orbit coupling has inverted the bands.", "With spin–orbit coupling a gap in r²SCAN is usually too narrow, unless the bands are inverted, so it needn't be nearer the real one than the gap without.", "r²SCAN can choose the wrong magnetic order, or give one to a crystal that really has none."], "caution": "The crystal's structure or ground state is in some doubt; see the notes after the results.", "structure": {"cell": {"a": 7.447, "b": 16.498, "c": 6.222, "beta": 121.92}, "sites": [["K", "4e", 0, 0.1922, 0.25], ["Am", "4e", 0, 0.433, 0.25], ["N", "8f", 0.2267, 0.4568, 0.7182], ["N", "8f", 0.2185, 0.3317, 0.2157], ["H", "8f", 0.1253, 0.0191, 0.1997], ["H", "8f", 0.1348, 0.1532, 0.7466], ["H", "8f", 0.1491, 0.3066, 0.039], ["H", "8f", 0.2321, 0.4203, 0.8545]], "relaxed_in": "r²SCAN", "starting_structure": "a guess, made by putting other elements into another crystal's structure, with its cell estimated from like compounds, by learned potentials and a fit to DFT's volumes"}, "values": {"filled_shells": {"K 3p": {"electrons_per_atom": 6.0, "centre_eV": -14.31, "lower_mark_eV": -14.4, "upper_mark_eV": -14.2}, "Am 6d": {"electrons_per_atom": 1.2, "centre_eV": -4.07, "lower_mark_eV": -6.8, "upper_mark_eV": -2.2}, "Am 5f": {"electrons_per_atom": 6.3, "centre_eV": -0.79, "lower_mark_eV": -2.1, "upper_mark_eV": -0.2}, "N 2p": {"electrons_per_atom": 4.3, "centre_eV": -4.46, "lower_mark_eV": -7.8, "upper_mark_eV": -2.0}, "H 1s": {"electrons_per_atom": 0.4, "centre_eV": -7.29, "lower_mark_eV": -8.1, "upper_mark_eV": -4.6}}, "shares_within_0.3_eV_of_the_valence_band_top_percent": {"Am 5f": 83, "N 2p": 13, "Am 6d": 1, "H 1s": 1, "the rest": 3}, "shares_within_0.3_eV_of_the_conduction_band_bottom_percent": {"Am 5f": 81, "N 2p": 13, "Am 6d": 1, "H 1s": 1, "the rest": 4}, "shares_of_the_highest_filled_state_percent": {"Am 5f": 75, "N 2p": 19, "Am 6d": 3, "H 1s": 1, "the rest": 3}, "shares_of_the_lowest_empty_state_percent": {"Am 5f": 85, "N 2p": 9, "the rest": 5}, "other_spins_edge_below_the_valence_band_top_eV": 1.75, "other_spins_edge_above_the_conduction_band_bottom_eV": 0.99, "top_and_bottom_have_opposite_spins": false}, "ground_state": {"method": "r²SCAN", "program": "our DFT code", "energy_above_hull_meV_per_atom": 8, "magnetic_order": "ferromagnetic", "kind_of_order_is_decided_in_this_method": false}, "notes_on_the_results": {"notes": ["The highest energy at which K 3p holds most of the states is −14.18 eV, and the next band begins 5.90 eV above that.", "The remaining notes are on the crystal's structure and ground state.", "The magnetic order is undecided, since the lowest states are too close to rank with confidence.", "The gap depends on the order: in r²SCAN and on the same k-points, another state, with opposed spins and no net moment, has a gap that is 0.06 eV wider."]}, "run_times": {"this_property": ["Our DFT code, r²SCAN single point with density of states (28 atoms, 6×6×6 k-mesh, 10×10×10 k-mesh for the density of states, spin-polarised): 3.2 min on 16 vCPUs (Intel Xeon)."]}}